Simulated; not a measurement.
{"formula": "BaZnAm2O5", "space_group": "I4/mcm", "property": "orbital make-up of the electronic states", "method": {"name": "r²SCAN, with Löwdin's projections of the states", "program": "our DFT code", "known_error": "In our tests on 61 crystals, our DFT code and VASP agreed within 0.05 eV on a centre and 1 point on a share nine times in ten, but another choice of orbitals often changes a share by 10 to 60% of itself, and typically moves a centre by 0.1 eV, or by 0.3 for an early metal's d and 0.7 for a metal's p."}, "notes": ["Our DFT code projects the states on free atoms' orbitals, made orthogonal by Löwdin's method, and our own script averages over energy, so counts and shares are approximate.", "A shell's centre is the mean energy of the middle 80% of its filled states, over all its element's atoms, and its marks are the means around their 10% and 90% points. Its count includes its share of the bonds, so a formally empty shell has one too.", "What a shell has below the lowest energy that is counted, as in the 2s bands of N, O and F, is left out, so its count can be short.", "In our tests against measurement (in arXiv:1505.05245 and arXiv:2007.11150), r²SCAN put the d states of Zn and Cd 1.6 to 3.2 eV too high.", "Energies are from the valence-band top, and states are counted down to −12 eV, or −17 for Ba 5p and Zn 3d. A shell may have gaps between its marks, so its centre is a mean and needn't be a level. Weight in a distant band can pull a mark far out, and the centre too.", "In reality the 5f states of Am are much changed by spin–orbit coupling and by correlation, which are left out, so their figures are only a rough guide.", "The shares of the highest filled and the lowest empty state are means over any states that are degenerate with them. Those within 0.3 eV can differ, since a flatter band nearby can outweigh that state.", "The rest of the states lies in shells that aren't named, such as most elements' outer s, or in no orbital, as between the atoms. Most metals' empty p shells aren't projected on, so their neighbours' counts and shares take in part of that weight.", "The empty d shell of Ba is projected on for the shares, and not for the counts.", "The d shells of Ba and Am are wide enough to take in part of the neighbours' states, so their weight in the filled states can be too high.", "These states are calculated without spin–orbit coupling, which would split Ba 5p.", "The remaining notes are on the crystal's structure and ground state.", "Nearly all the compounds of Am from which the hull is built are copies of like elements' compounds, so a missing competing phase is likelier than usual.", "A partly filled 5f shell has several states in r²SCAN, and a calculation can end in one that is up to 0.1 eV per atom above the lowest, with another gap and another ranking of the magnetic orders. In our tests against measurement, r²SCAN bound trivalent americium too weakly, by about 0.8 eV for each Am atom, and tetravalent by 0.4. So it can make americium divalent where it really isn't.", "The ground state's moments on americium are the spins alone, without the orbital moments that spin–orbit coupling brings. In trivalent americium, the usual kind, the orbital moment cancels the spin, so americium may really have no moment.", "r²SCAN puts the filled 5f levels of americium too high and the empty ones too low, so the real gap may be much wider than r²SCAN's, as it was by 1.5 to 2 eV in our tests of three dioxides.", "With spin–orbit coupling a gap in r²SCAN is usually too narrow, so it needn't be nearer the real one than the gap without.", "r²SCAN can choose the wrong magnetic order, or give one to a crystal that really has none."], "caution": "The crystal's structure or ground state is in some doubt; see the notes after the results.", "structure": {"cell": {"a": 6.703, "c": 11.627}, "sites": [["Ba", "4a", 0, 0, 0.25], ["Zn", "4b", 0, 0.5, 0.25], ["Am", "8h", 0.1757, 0.6757, 0], ["O", "4c", 0, 0, 0], ["O", "16l", 0.1471, 0.6471, 0.3675]], "relaxed_in": "r²SCAN", "starting_structure": "a guess, made by putting other elements into another crystal's structure, with its cell estimated from like compounds, by learned potentials and a fit to DFT's volumes"}, "values": {"filled_shells": {"Ba 5p": {"electrons_per_atom": 5.9, "centre_eV": -12.63, "lower_mark_eV": -12.7, "upper_mark_eV": -11.5}, "Zn 3d": {"electrons_per_atom": 9.9, "centre_eV": -6.69, "lower_mark_eV": -7.1, "upper_mark_eV": -4.1}, "Am 6d": {"electrons_per_atom": 1.2, "centre_eV": -4.19, "lower_mark_eV": -6.0, "upper_mark_eV": -2.4}, "Am 5f": {"electrons_per_atom": 6.2, "centre_eV": -0.93, "lower_mark_eV": -2.8, "upper_mark_eV": -0.3}, "O 2p": {"electrons_per_atom": 5.0, "centre_eV": -3.67, "lower_mark_eV": -5.8, "upper_mark_eV": -2.3}}, "shares_within_0.3_eV_of_the_valence_band_top_percent": {"Am 5f": 81, "O 2p": 15, "Am 6d": 1, "the rest": 2}, "shares_within_0.3_eV_of_the_conduction_band_bottom_percent": {"Am 5f": 87, "O 2p": 9, "Am 6d": 1, "Ba 5d": 1, "the rest": 2}, "shares_of_the_highest_filled_state_percent": {"Am 5f": 75, "O 2p": 23, "Am 6d": 1, "the rest": 1}, "shares_of_the_lowest_empty_state_percent": {"Am 5f": 90, "O 2p": 4, "Am 6d": 2, "the rest": 3}, "other_spins_edge_below_the_valence_band_top_eV": 1.97, "other_spins_edge_above_the_conduction_band_bottom_eV": 2.4, "top_and_bottom_have_opposite_spins": false}, "ground_state": {"method": "r²SCAN", "program": "our DFT code", "energy_above_hull_meV_per_atom": 31, "magnetic_order": "ferromagnetic"}, "notes_on_the_results": {"notes": ["The highest energy at which Ba 5p holds most of the states is −12.36 eV, and the next band begins 5.20 eV above that.", "The remaining notes are on the crystal's structure and ground state.", "Another structure of this formula, one built by analogy with a form of BaSm₂ZnO₅, in space group Pnma, lies 13 meV per atom below the crystal.", "The gap depends on the magnetic order: on the k-points of the final runs in r²SCAN, an order with opposed spins at +10.2 meV per Am has a gap about 0.3 eV wider than the given order's.", "A distortion to a lower symmetry shifts atoms by up to 0.06 Å, which is averaged out in the structure that is given."]}, "run_times": {"this_property": ["Our DFT code, r²SCAN single point with density of states, 2 runs (36 atoms, 75 k-points, 405-point k-mesh for the density of states, spin-polarised): 2.6 to 5.3 min each on 16 vCPUs.", "Of these, the runs added for the analysis of the shells (methods run: r²SCAN) used 41 vCPU-minutes.", "Of these, the runs added for the analysis of the band edges (methods run: r²SCAN) used 85 vCPU-minutes.", "A calculation may also rest on runs that weren't added for it."]}}